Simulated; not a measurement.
{"formula": "PaTaMn2H6", "space_group": "R-3m", "property": "magnetic ground state among collinear orders", "method": {"name": "r²SCAN", "program": "dft", "known_error": "On compounds of Ce, Yb and the actinides in our tests, it told rightly whether a magnet has a net moment or is an antiferromagnet in 29 of 41, and gave moments to 30 of 43 that have no magnetic order. Its competing phases and elements may have used any of our builds. Put on one zero, their energies agreed within 0.13 meV per atom in nine of ten, but about one magnetic run in fifty ended in another state."}, "notes": ["The moments are spins alone, and a site's is that within a sphere whose radius is about 0.4 of its atom's shortest bond.", "The values with spin–orbit coupling rest on a further run, with no atom moved and the spins started along c. All the others leave it out.", "The polarisation is averaged over about 0.1 eV.", "Few compounds of Pa have been made, so a missing competing phase is likelier than usual.", "A partly filled 5f shell has several states in r²SCAN, and a calculation can end in one that is up to 0.1 eV per atom above the lowest, with another gap and another ranking of the magnetic orders. In our tests, r²SCAN's volumes for metals with moments on uranium, plutonium or americium ran from 6% too small to 15% too large."], "caution": "Some of these results are doubtful; see the notes after them.", "structure": {"cell": {"a": 4.309, "c": 15.683}, "sites": [["Pa", "3a", 0, 0, 0], ["Ta", "3b", 0, 0, 0.5], ["Mn", "6c", 0, 0, 0.2122], ["H", "18h", 0.1551, 0.8449, 0.3955]], "relaxed_in": "r²SCAN", "starting_structure": "a calculated one from the Alexandria database"}, "values": {"magnetic_order": "ferrimagnetic", "kind_of_order_is_decided_in_this_method": true, "net_moment_μB_per_formula_unit": 0.0, "site_moments_μB": {"Pa": 0.46, "Ta": 0.07, "Mn": -0.36}, "spin_polarisation_at_fermi_level_percent": 100, "whole_band_gap_of_the_insulating_spin_eV": 0.78, "with_spin_orbit": {"sizes_of_spin_moments_μB": {"Pa": 0.34, "Mn": 0.29}}, "without_it_on_the_same_k_points": {"sizes_of_spin_moments_μB": {"Pa": 0.45, "Mn": 0.36}}, "list_of_orders": [{"order": "the ground state's order (spins opposed in all of the Mn–Pa pairs at 3.13 Å)", "energy_meV_per_magnetic_atom": 0}, {"order": "no moments", "energy_meV_per_magnetic_atom": 4.6}]}, "ground_state": {"method": "r²SCAN", "program": "dft", "energy_above_hull_meV_per_atom": 18}, "notes_on_the_results": {"notes": ["By their coarse meshes of k-points, the list's energies can be several meV off.", "The moments on protactinium are the spins alone, without the orbital moment, which opposes the spin and is usually as large or larger. The real moments on protactinium, and their order, may be quite different, and in many such metals they vanish.", "Spins are parallel out to 2.87 Å, and opposed in all of the Mn–Pa pairs at 3.13 Å and in all at 3.33 Å. DFT often gives a metal weak moments that the real one lacks, so this one's may not be real.", "This is the lowest state found from 16 collinear starts. The list's distances and energies, per Pa or Mn atom, are from rougher runs with fewer k-points, on the structure relaxed from parallel spins. With the two compared states relaxed and with the full k-points, this state lies 32 meV per Pa or Mn atom below the state whose large Mn spins are parallel.", "It is a half-metal, with its gap in the spin of the negative moments. DFT can miss strong correlation in the 5f bands of protactinium, so the real states at the Fermi level may be quite different.", "The ground state's bands, in r²SCAN, touch or overlap only slightly, and that functional can close a real gap."]}}